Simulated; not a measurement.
{"formula": "La6BO6N3", "space_group": "Cmcm", "property": "band gap", "method": {"name": "HSE06, without phonons or spin–orbit coupling, but for the values that name the coupling", "program": "dft", "known_error": "In our tests on 150 semiconductors to which it gave 1 to 4 eV, HSE06 missed the measured gap by 0.3 eV on average, and was up to about 1 eV too narrow in ionic ones."}, "notes": ["Coordinates of k are in the reciprocal axes of the conventional cell."], "structure": {"cell": {"a": 3.671, "b": 25.01, "c": 10.969}, "sites": [["La", "4c", 0, 0.0479, 0.25], ["La", "4c", 0, 0.8009, 0.25], ["La", "8f", 0, 0.1872, 0.0689], ["La", "8f", 0, 0.4322, 0.0659], ["B", "4c", 0, 0.6406, 0.25], ["O", "4a", 0, 0, 0], ["O", "4c", 0, 0.4873, 0.25], ["O", "8f", 0, 0.1235, 0.6069], ["O", "8f", 0, 0.2827, 0.0916], ["N", "4c", 0, 0.6993, 0.25], ["N", "8f", 0, 0.389, 0.6341]], "relaxed_in": "r²SCAN", "starting_structure": "a measured one from the Crystallography Open Database"}, "values": {"band_gap_eV": 2.02, "gap_type": "direct", "valence_top_at": "zone-boundary point k = (0, 1, 0)", "conduction_bottom_at": "zone-boundary point k = (0, 1, 0)", "least_direct_gap_eV": 2.02, "band_gap_with_spin_orbit_eV": 2.02}, "ground_state": {"method": "r²SCAN", "program": "dft", "energy_above_hull_meV_per_atom": 0, "band_gap_eV": 1.37, "magnetic_order": "none"}, "notes_on_the_results": {"notes": ["The valence bands are as high at Γ, to within 0.01 eV.", "Spin–orbit coupling doesn't change the gap in r²SCAN on this structure, and so is taken not to change HSE06's."]}, "run_times": {"this_property": ["HSE06 single point with band energies (32 atoms, 60 k-points, bands at 2 k-points): 51 s on 32 vCPUs (AMD EPYC).", "r²SCAN+SOC single point with band energies (32 atoms, 24 k-points, with a search for the band edges over many further k-points): 46 s on 16 vCPUs (AMD EPYC).", "Together these used 39 vCPU-minutes.", "Of these, the runs added for a study of the band edges with spin–orbit coupling (methods run: r²SCAN+SOC) used 12 vCPU-minutes.", "A calculation may also rest on runs that weren't added for it."]}}